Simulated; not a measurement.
{"formula": "CuGaSiSe4", "space_group": "I-4", "property": "phonon spectrum", "method": {"name": "harmonic phonons by finite displacements in r²SCAN", "program": "The DFT code for the forces and phonopy 4.13 for the interpolation, with our own scripts for the force constants and sums", "known_error": "In our tests of r²SCAN on insulators without moments, the highest optical frequency at Γ, without any longitudinal shift, was typically 1.3% from the measured one (91 crystals) and the entropy at 298 K 1.2% (62), with nine in ten within about 6 and 4%, but one soft polar mode was 30% too low."}, "notes": ["The force constants are from frozen waves at 4 distinct wavevectors, on a superlattice that is at least 11 Å across.", "The LO–TO splitting is from Born charges and ε∞ found by perturbation theory with r²SCAN.", "The optical frequencies at Γ are without the shift of the longitudinal modes.", "The sums over the modes are given whether or not the crystal survives to each temperature, and leave out anharmonicity and thermal expansion.", "An instability between the calculated wavevectors could be missed, as could a weak one to a uniform strain.", "The Debye temperature is that of a Debye spectrum with the same mean frequency, and can lie far from the usual one, which rests on the sound waves.", "The dispersion's lines are in the reciprocal axes of the conventional cell, and run from Γ up to the wave that doubles the primitive cell. A point with * is interpolated, which is least sure for the lowest branches, and can make a real mode imaginary. At ζ = 0 the longitudinal modes have their shift for that direction.", "Wavevectors q are in the reciprocal axes of the conventional cell.", "The remaining notes are on the crystal's structure and ground state.", "r²SCAN puts Cu's and Ag's filled d levels too high, so such a compound's gap is typically 0.6 to 1.1 eV too narrow, and can close."], "values": {"has_imaginary_modes": false, "highest_frequency_cm-1": 436, "optical_frequencies_at_gamma_cm-1": [74, 74, 92, 116, 116, 143, 154, 175, 175, 182, 182, 220, 239, 239, 247, 371, 413, 413], "highest_longitudinal_frequency_at_gamma_cm-1": 428, "frequencies_at_zone_boundary_cm-1": {"q = (1/2, 0, 1/2)": [51, 63, 69, 75, 84, 96, 102, 107, 145, 150, 158, 172, 180, 192, 214, 239, 247, 253, 372, 423, 429], "q = (1/2, 1/2, 0)": [57, 57, 67, 70, 73, 86, 101, 102, 156, 158, 165, 171, 174, 205, 213, 240, 245, 249, 379, 419, 436], "q = (0, 0, 1)": [62, 62, 77, 82, 82, 93, 93, 99, 127, 146, 172, 172, 176, 205, 206, 242, 242, 255, 394, 430, 430]}, "dispersion_cm-1": {"(ζ, 0, 0)": {"ζ = 0": [0, 0, 0, 74, 75, 92, 116, 117, 143, 154, 175, 175, 182, 182, 220, 239, 247, 253, 371, 413, 428], "ζ = 1/4*": [35, 39, 50, 71, 80, 88, 111, 113, 141, 153, 169, 174, 183, 185, 218, 239, 247, 254, 370, 417, 428], "ζ = 1/2*": [59, 65, 69, 69, 85, 90, 100, 108, 144, 150, 160, 171, 180, 194, 213, 239, 247, 253, 373, 423, 428], "ζ = 3/4*": [63, 68, 75, 76, 85, 90, 90, 106, 137, 149, 164, 172, 176, 201, 209, 242, 246, 251, 385, 428, 430], "ζ = 1": [62, 62, 77, 82, 82, 93, 93, 99, 127, 146, 172, 172, 176, 205, 206, 242, 242, 255, 394, 430, 430]}, "(ζ, ζ, 0)": {"ζ = 0": [0, 0, 0, 74, 75, 92, 116, 117, 143, 154, 175, 175, 182, 182, 220, 239, 247, 253, 371, 413, 428], "ζ = 1/8*": [24, 28, 38, 73, 76, 89, 113, 114, 142, 154, 172, 174, 183, 184, 219, 240, 244, 254, 370, 416, 427], "ζ = 1/4*": [44, 53, 63, 71, 80, 84, 103, 109, 143, 155, 169, 171, 183, 190, 217, 242, 242, 254, 372, 421, 427], "ζ = 3/8*": [54, 64, 68, 70, 75, 87, 95, 106, 150, 156, 167, 169, 179, 199, 215, 241, 244, 251, 376, 420, 433], "ζ = 1/2": [57, 57, 67, 70, 73, 86, 101, 102, 156, 158, 165, 171, 174, 205, 213, 240, 245, 249, 379, 419, 436]}, "(0, 0, ζ)": {"ζ = 0": [0, 0, 0, 74, 74, 93, 116, 116, 143, 156, 175, 175, 182, 187, 220, 239, 239, 258, 394, 413, 413], "ζ = 1/4*": [22, 22, 33, 74, 74, 91, 114, 114, 140, 156, 174, 174, 179, 190, 219, 240, 240, 257, 394, 416, 416], "ζ = 1/2*": [42, 42, 63, 75, 75, 87, 108, 108, 134, 155, 173, 173, 176, 194, 216, 241, 241, 257, 394, 422, 422], "ζ = 3/4*": [57, 57, 77, 77, 77, 91, 99, 99, 129, 149, 172, 172, 175, 200, 211, 242, 242, 256, 394, 428, 428], "ζ = 1": [62, 62, 77, 82, 82, 93, 93, 99, 127, 146, 172, 172, 176, 205, 206, 242, 242, 255, 394, 430, 430]}}, "density_of_states": {"bin_width_cm-1": 25, "percent_of_modes": [0, 2, 15, 14, 7, 4, 15, 8, 6, 10, 4, 0, 0, 0, 2, 3, 4, 5]}, "mean_frequency_cm-1": 182, "mean_frequency_by_element_cm-1": {"Cu": 118, "Ga": 174, "Si": 359, "Se": 155}, "debye_temperature_of_the_mean_frequency_K": 348, "widest_gap_cm-1": 112, "branch_groups": [{"branches": 8, "range_cm-1": [0, 117], "kinetic_energy_percent": {"Se": 59, "Cu": 21, "Ga": 16}}, {"branches": 7, "range_cm-1": [127, 220], "kinetic_energy_percent": {"Se": 75, "Cu": 19}}, {"branches": 3, "range_cm-1": [238, 258], "kinetic_energy_percent": {"Se": 52, "Ga": 48}}, {"branches": 1, "range_cm-1": [370, 394], "kinetic_energy_percent": {"Si": 82, "Se": 17}}, {"branches": 2, "range_cm-1": [413, 436], "kinetic_energy_percent": {"Si": 83, "Se": 16}}], "zero_point_energy_meV_per_atom": 33.8, "vibrational_free_energy_meV_per_atom": {"50 K": 33, "100 K": 29, "200 K": 9, "298 K": -22, "600 K": -157, "1000 K": -396}, "vibrational_entropy_J_per_K_mol_atoms": {"50 K": 4.4, "100 K": 12.4, "200 K": 25.2, "298 K": 34.1, "600 K": 50.7, "1000 K": 63.3}, "isochoric_heat_capacity_J_per_K_mol_atoms": {"50 K": 8.0, "100 K": 15.3, "200 K": 21.1, "298 K": 23.0, "600 K": 24.4, "1000 K": 24.7}, "isochoric_specific_heat_at_298_K_J_per_g_K": 0.337, "mean_on_site_force_constant_N_per_m": {"Cu": 62, "Ga": 151, "Si": 235, "Se": 143}, "rms_displacement_along_one_axis_at_298_K_Å": {"Cu": 0.126, "Ga": 0.099, "Si": 0.094, "Se": 0.1}, "rms_displacement_along_one_axis_at_0_K_Å": {"Cu": 0.053, "Ga": 0.044, "Si": 0.049, "Se": 0.043}, "rms_displacement_by_axis_at_298_K_Å": {"Cu": {"c": 0.125, "perpendicular to c": 0.127}, "Ga": {"c": 0.101, "perpendicular to c": 0.098}, "Si": {"c": 0.088, "perpendicular to c": 0.097}, "Se": {"c": 0.103, "perpendicular to c": 0.098}}}, "structure": {"cell": {"a": 5.63, "c": 10.279}, "sites": [["Cu", "2a", 0, 0, 0], ["Ga", "2b", 0, 0, 0.5], ["Si", "2c", 0, 0.5, 0.25], ["Se", "8g", 0.2454, 0.2527, 0.1344]], "relaxed_in": "r²SCAN", "starting_structure": "a calculated one, made by putting other elements into a structure from the Materials Project or the Crystallography Open Database and relaxing it with the learned potential PET-OMat"}, "ground_state": {"method": "r²SCAN", "program": "dft", "energy_above_hull_meV_per_atom": 8, "magnetic_order": "none"}, "notes_on_the_results": {"notes": ["The zone's boundary is listed only where a wave doubles the cell. The softest mode there has 62% of its kinetic energy on Se, 17% on Cu and 15% on Ga."]}, "run_times": {"this_property": ["r²SCAN single point, 51 runs: from 14 s (7 atoms, 128 k-points) to 60 s (14 atoms, 64 k-points) on 4 vCPUs, summing to 36 min.", "r²SCAN DFPT permittivity and Born charges with their ground state (7 atoms, 5×5×5 k-mesh, further k-points of its own for the field's response): 24 s on 16 vCPUs (AMD EPYC).", "phonopy, phonon spectrum and thermal properties from given force constants (7 atoms): 2 s on 4 vCPUs (AMD EPYC).", "phonopy, phonon density of states from given force constants (7 atoms): 2 s on 4 vCPUs (AMD EPYC).", "phonopy, phonon dispersion from given force constants (7 atoms): 1 s on 4 vCPUs (AMD EPYC).", "Together these used 2.5 vCPU-hours."]}}